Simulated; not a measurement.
{"formula": "YbMg2", "space_group": "P6_3/mmc", "property": "relaxed structure and formation energy", "method": {"name": "r²SCAN", "program": "dft", "known_error": "On alloys and other crystals with few anions or none in our tests, it missed measured formation enthalpies by 0.05 eV per atom and volumes by 1.5% on average."}, "notes": ["A learned potential took the relaxation's first steps, and DFT finished it. No distortion of lower symmetry was looked for, except any that an order of spins or orbitals brings, so the crystal may be unstable against one.", "The hull is built from a list of measured and predicted phases of these elements, in the same method. Most of those were relaxed by a learned potential and then loosely by DFT, which in a few left the potential's cell as it was.", "The states at the Fermi level are averaged over about 0.1 eV.", "A label such as Mg1 counts that element's sites, in the structure's order.", "The formation energy is relative to fcc Yb and hcp Mg.", "r²SCAN binds trivalent Yb too weakly, by about 0.6 eV for each Yb atom beyond its usual error, and divalent YbCl₂ by 0.4, in our tests against measurement. It also puts Yb's filled 4f levels too high, which narrows the gap of a compound of divalent Yb or closes it."], "caution": "Some of these results are doubtful; see the notes after them.", "structure": {"cell": {"a": 6.123, "c": 9.913}, "sites": [["Yb", "4f", "1/3", "2/3", 0.0617], ["Mg", "2a", 0, 0, 0], ["Mg", "6h", 0.8308, 0.6616, 0.25]], "relaxed_in": "r²SCAN", "before_relaxation": {"source": "a measured one from the Crystallography Open Database", "space_group": "P6_3/mmc", "cell": {"a": 6.234, "c": 10.1}, "sites": [["Yb", "4f", "1/3", "2/3", 0.0615], ["Mg", "2a", 0, 0, 0], ["Mg", "6h", 0.8304, 0.6608, 0.25]]}}, "values": {"formation_energy_eV_per_atom": -0.126, "energy_above_hull_meV_per_atom": 0, "cohesive_energy_eV_per_atom": 1.94, "band_gap_eV": 0.0, "states_at_fermi_level_per_eV_per_atom": 0.93, "unenhanced_sommerfeld_coefficient_mJ_per_K2_per_mol_of_atoms": 2.19, "density_g_per_cm3": 4.57, "volume_Å3_per_atom": 26.82, "magnetic_order": "none", "formation_energy_with_spin_orbit_eV_per_atom": -0.126, "band_gap_with_spin_orbit_eV": 0.0, "states_at_fermi_level_with_spin_orbit_per_eV_per_atom": null, "dimensions_of_bonding": 3, "is_polar": false, "nearest_neighbours_Å": {"Mg–Mg": 3.01, "Yb–Mg": 3.55}, "neighbours": {"Yb": "12 Mg (3 at 3.55 and 9 at 3.59 Å) and 4 Yb (1 at 3.73 and 3 at 3.74 Å)", "Mg1": "6 Mg at 3.06 Å and 6 Yb at 3.59 Å [icosahedron]", "Mg2": "6 Mg (2 at 3.01, 2 at 3.06 and 2 at 3.11 Å) and 6 Yb (2 at 3.55 and 4 at 3.59 Å) [icosahedron]"}, "lowest_mixture_of_other_formulas": [{"formula": "Yb6Mg23", "space_group": "Fm-3m", "share_of_atoms": 0.569, "formation_energy_eV_per_atom": -0.063, "structure_is_by_analogy": true}, {"formula": "YbMg", "space_group": "Pm-3m", "share_of_atoms": 0.431, "formation_energy_eV_per_atom": -0.098, "structure_is_by_analogy": true}], "energy_above_that_mixture_meV_per_atom": -48}, "measured": ["Measured at an unlisted temperature: a = 6.234 Å and c = 10.100 Å (Reckeweg et al., Journal of Alloys and Compounds 384, 98, 2004; COD 1536919). The relaxed volume is 5.3% smaller. In the measured cell, the relaxed fractional coordinates put every atom within 0.01 Å of its measured place.", "The measured enthalpy of formation is −0.14 eV per atom, by high-temperature drop calorimetry, taken here to be of the form with space group P6_3/mmc (Borzone et al., International Journal of Materials Research, 2006).", "The measured melting point is 991 K, from an assessed phase diagram (assessed by the Alloy Phase Diagram Program).", "A measured enthalpy of formation is usually for about 298 K, and from the elements in their standard states. It includes zero-point motion and the heat that the compound and its elements take up from 0 K, which a calculated formation energy leaves out.", "Measured: formation enthalpy -40.49 kJ/mol (high-temperature drop calorimetry).", "Measured: formation enthalpy -41 kJ/mol, or -0.14 eV per atom (by high-temperature drop calorimetry).", "Measured: volume 28.33 Å³/atom (diffraction)."], "notes_on_the_results": {"notes": ["The values with spin–orbit coupling rest on a further run, with no atom moved. All the others leave it out. The states vary steeply with energy near the Fermi level, so their average can be far from the density at that level itself.", "Its volume ends 5% smaller than in the measured structure from which it began, which is beyond the usual error.", "Another structure of this formula, one built by analogy with a form of TmMg₂, in space group Fd-3m, lies 3 meV per atom above the crystal, which counts as a tie, and has nearly the same volume.", "The relaxed crystal is itself among the listed phases, one from the Materials Project, and the Materials Project or the COD lists a sample in its space group.", "No lower state came from starting with parallel or opposed spins."]}, "run_times": {"relaxation_and_ground_state": ["r²SCAN single point, 9 runs (12 atoms): from 21 s (144 k-points, light settings) to 2.5 min (144 k-points, spin-polarised, light settings) on 4 vCPUs (AMD EPYC), summing to 12 min.", "r²SCAN single point, 2 runs (24 atoms, 72 k-points, spin-polarised, light settings): 2.2 to 2.6 min each on 16 vCPUs (AMD EPYC).", "r²SCAN relaxation, 2 runs (12 atoms): 34 s (320 k-points, 3 steps) and 35 s (144 k-points, 5 steps) on 16 vCPUs (AMD EPYC).", "r²SCAN single point with band energies (12 atoms, 196 k-points, bands at 88 k-points): 17 s on 16 vCPUs (AMD EPYC).", "r²SCAN single point with density of states (12 atoms, 75 k-points, 600-point k-mesh for the density of states): 26 s on 4 vCPUs (AMD EPYC).", "r²SCAN+SOC single point with density of states (12 atoms, 75 k-points, 600-point k-mesh for the density of states): 88 s on 16 vCPUs (AMD EPYC).", "Together these used 2.9 vCPU-hours."]}}